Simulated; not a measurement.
{"formula": "CuSeO4", "space_group": "Pnma", "property": "altermagnetism and spin splitting", "method": {"name": "r²SCAN", "program": "dft", "known_error": "Its classing of a given order agreed with a second analysis for all 137 antiferromagnets in our tests, and r²SCAN overstated the largest splitting by 40% in the one metal that we set against photoemission (Yang et al., arXiv:2405.12575)."}, "notes": ["A mean splitting is over a k-mesh with points where symmetry allows no splitting, which in our tests made it typically 5% too low, and can hide most of a small one.", "The search can miss an order that alternates from cell to cell, which would be no altermagnet. In our tests on 166 altermagnets that such a search had put below all other sorts of order, a missed one cut that lead by over 25% in a quarter of them, and lay below the altermagnet in two.", "The remaining notes are on the crystal's structure and ground state.", "r²SCAN can choose the wrong magnetic order, or give one to a crystal that really has none."], "caution": "The crystal's structure or ground state is in some doubt; see the notes after the results.", "structure": {"cell": {"a": 8.811, "b": 6.752, "c": 5.002}, "sites": [["Cu", "4a", 0, 0, 0], ["Se", "4c", 0.1848, 0.25, 0.4473], ["O", "4c", 0.1267, 0.25, 0.7553], ["O", "4c", 0.3773, 0.25, 0.4209], ["O", "8d", 0.1323, 0.0444, 0.2959]], "relaxed_in": "r²SCAN", "starting_structure": "a calculated one from the Materials Project"}, "values": {"is_altermagnet": true, "largest_spin_moment_within_a_sphere_μB": 0.69, "wave_type": "d", "mean_splitting_in_the_top_1_eV_of_filled_states_eV": 0.018, "mean_splitting_in_the_bottom_1_eV_of_empty_states_eV": 0.002, "largest_splitting_in_those_filled_states_eV": 0.212, "is_clearly_below_other_sorts_of_order": true, "best_other_order_less_best_altermagnet_meV_per_magnetic_atom": 1.5}, "measured": ["Measured: ordered moment 0.9 μB (for Cu, 7.2 K).", "Measured: ordered moment 0.9 μB (for Cu, give or take 0.1, at 7.2 K, by neutron diffraction, on a powder)."], "ground_state": {"method": "r²SCAN", "program": "dft", "energy_above_hull_meV_per_atom": 0, "magnetic_order": "antiferromagnetic"}, "notes_on_the_results": {"notes": ["In the calculated order, spins are opposed in all of the Cu–Cu pairs at 3.38 Å. The real crystal's pattern can be another.", "It is an altermagnet, of d-wave type. No translation or inversion takes one spin's atoms to the other's, but a twofold screw rotation does. So the two spins' bands are split, with a sign that changes across two surfaces through Γ. Of the orders that were searched, the best that isn't an altermagnet lies 1.5 meV per Cu higher. That compares the best order of each sort on the structure and k-points of the search's rougher runs, and so leaves out what each gains by relaxing. Some planes of its magnetic atoms lie 4.4 Å apart, and with the spins reversed in every other period across those it would be no altermagnet. With no atom moved, that order lies 5.1 meV per Cu higher. The energy that is given for the best other order counts that one too.", "The splittings leave out spin–orbit coupling, and are between each band and the same band of the other spin at its k-point. The largest splitting found in the top 1 eV of the filled states is 0.21 eV, between −1.08 and −0.87 eV from the valence top, at a point near k = (0.25, 0.33, 0.43). Bands are paired in order of energy, which understates a splitting where they cross. Here k is in the reciprocal axes of the conventional cell.", "The remaining notes are on the crystal's structure and ground state.", "Without a U, the gap in r²SCAN of a compound with moments on an open d shell can be several times too narrow."]}, "run_times": {"this_property": ["r²SCAN single point (24 atoms, 36 k-points, spin-polarised): 20 s on 4 vCPUs (AMD EPYC).", "r²SCAN single point (48 atoms, 18 k-points, spin-polarised): 22 s on 16 vCPUs (AMD EPYC).", "Together these used 7.2 vCPU-minutes."]}}